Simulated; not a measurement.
{"formula": "FeV2O5", "space_group": "Cmcm", "property": "magnetic ground state among collinear orders", "method": {"name": "r²SCAN+U (U = 2.5 eV on Fe and 1 eV on V)", "program": "dft", "known_error": "On oxides and halides with a U in our tests, it told rightly whether a magnet has a net moment or is an antiferromagnet in 158 of 184, missed measured ordered moments by 0.3 μB on average, and gave an order to 10 of 11 that really have none. Its competing phases and elements may have used any of our builds. Put on one zero, their energies agreed within 0.13 meV per atom in nine of ten, but about one magnetic run in fifty ended in another state."}, "notes": ["The moments are spins alone, and a site's is that within a sphere whose radius is about 0.4 of its atom's shortest bond.", "A label such as O2 counts that element's sites, in the structure's order.", "In our tests on oxides, the gap in r²SCAN with a U missed measured ones by 0.5 eV on average, and was about as often too wide as too narrow."], "caution": "Some of these results are doubtful; see the notes after them.", "structure": {"cell": {"a": 3.667, "b": 9.763, "c": 10.008}, "sites": [["Fe", "4c", 0, 0.193, 0.25], ["V", "8f", 0, 0.1337, 0.5577], ["O", "4c", 0, 0.7681, 0.25], ["O", "8f", 0, 0.0488, 0.1133], ["O", "8f", 0, 0.3134, 0.067]], "relaxed_in": "r²SCAN+U (U = 2.5 eV on Fe and 1 eV on V)", "starting_structure": "a calculated one from the Open Quantum Materials Database"}, "values": {"magnetic_order": "antiferromagnetic", "kind_of_order_is_decided_in_this_method": true, "net_moment_μB_per_formula_unit": 0.0, "site_moments_μB": {"Fe": [3.9, -3.9], "V": [1.12, -1.12], "O2": [0.14, -0.14], "O3": [0.05, -0.05]}, "list_of_orders": [{"order": "Fe opposed to V (spins opposed in none of the V–V pairs at 2.90 Å, none at 3.15 Å, all of the Fe–V pairs at 3.16 Å, none of the Fe–Fe pairs at 3.64 Å, none of the V–V pairs at 3.64 Å and all of the Fe–V pairs at 3.69 Å)", "energy_meV_per_magnetic_atom": -56}, {"order": "spins opposed in none of the V–V pairs at 2.90 Å, all at 3.15 Å, 1/3 of the Fe–V pairs at 3.16 Å, none of the Fe–Fe pairs at 3.64 Å, none of the V–V pairs at 3.64 Å and all of the Fe–V pairs at 3.69 Å", "energy_meV_per_magnetic_atom": -56}, {"order": "the ground state's order (spins opposed in none of the V–V pairs at 2.90 Å, half at 3.15 Å, 2/3 of the Fe–V pairs at 3.16 Å, all of the Fe–Fe pairs at 3.64 Å, all of the V–V pairs at 3.64 Å and all of the Fe–V pairs at 3.69 Å)", "energy_meV_per_magnetic_atom": -55}, {"order": "parallel spins", "energy_meV_per_magnetic_atom": 0}]}, "ground_state": {"method": "r²SCAN+U", "program": "dft", "energy_above_hull_meV_per_atom": 25}, "notes_on_the_results": {"notes": ["By their coarse meshes of k-points, the list's energies can be several meV off.", "Spins are parallel out to 2.85 Å, and opposed in all of the Fe–V pairs at 3.13 Å and in half of the V–V pairs at 3.14 Å. The pairs that O bridges at over 140° are V–O–V at 3.67 Å (148°), all opposed; and Fe–O–V at 3.73 Å (153°), all opposed.", "This is the lowest state found from 23 collinear starts. The list's distances and energies, per Fe or V atom, are from rougher runs with fewer k-points, on the structure relaxed from parallel spins. With the two compared states relaxed and with the full k-points, this state lies 65 meV per Fe or V atom below parallel spins. The order that is lowest in the list ends 3.8 meV per Fe or V atom above this one. The list leaves out further states, from −34 up. In the list, the states at −56 and 0 are metals.", "The electrons with a U may settle in several states, and this is the lowest that a search found in this cell. A run that starts from free atoms' orbitals, with high parallel spins, ends instead in a metal. That lies 3 meV per atom above the lowest state that a search of the orbitals finds, with both on a starting guess that a learned potential had relaxed and DFT hadn't."]}}